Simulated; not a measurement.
{"formula": "ZnWF6", "space_group": "R-3", "property": "electric field gradients and quadrupole couplings", "method": {"name": "r²SCAN+U (U = 3 eV on W)", "program": "dft", "known_error": "In our tests on 74 crystals, none a known magnet or with a U, 83 quadrupole couplings lay typically 10% from the measured ones, but small ones can be far off, and in four salts with nearly degenerate d orbitals Fe's Mössbauer splittings were mostly 1.6 to 3 times too large."}, "notes": ["The gradients are for atoms at rest. Vzz is the tensor's principal value of largest size. A coupling is the size of eQVzz/h, for the isotope's tabulated quadrupole moment Q (Stone, IAEA, INDC(NDS)-0833, 2021).", "Spin–orbit coupling is left out, which can move the gradients at and beside W. In our tests it moved some heavy elements' by next to nothing, and Bi's in Bi₂Se₃ by over half.", "We haven't compared a gradient at W with measurement, so the known error doesn't cover it.", "The gradients are those of the magnetic state, whose order, uneven filling of the orbitals or slight distortion can give a site a gradient or an asymmetry that the structure's symmetry forbids. Where it makes a site's atoms differ, the largest is given. An NQR line leaves out the hyperfine field of that order, which would split it.", "The remaining notes are on the crystal's structure and ground state.", "The gap in r²SCAN+U may be too narrow, but a U on Mo or W can also open a gap in a crystal that is really a metal.", "The magnetic orders were compared without spin–orbit coupling, which is strong on W, and can change which is lowest.", "r²SCAN+U can choose the wrong magnetic order, or give one to a crystal that really has none."], "caution": "The crystal's structure or ground state is in some doubt; see the notes after the results.", "structure": {"cell": {"a": 5.075, "c": 14.202}, "sites": [["Zn", "3a", 0, 0, 0], ["W", "3b", 0, 0, 0.5], ["F", "18f", 0.0069, 0.3712, 0.2503]], "relaxed_in": "r²SCAN+U (U = 3 eV on W)", "starting_structure": "a calculated one from the Materials Project"}, "values": {"sites": {"Zn": {"Vzz_1e21_V_per_m2": -0.69, "asymmetry": 0.0, "Vzz_axis": "along c", "isotope": "67Zn", "quadrupole_coupling_size_MHz": 2.04, "highest_NQR_line_MHz": 0.611}, "W": {"Vzz_1e21_V_per_m2": 32.4, "asymmetry": 0.0}, "F": {"Vzz_1e21_V_per_m2": 11.1, "asymmetry": 0.14}}}, "ground_state": {"method": "r²SCAN+U", "program": "dft", "energy_above_hull_meV_per_atom": 0, "magnetic_order": "ferromagnetic", "kind_of_order_is_decided_in_this_method": false}, "notes_on_the_results": {"notes": ["The remaining notes are on the crystal's structure and ground state.", "The magnetic order is undecided, since the lowest states are too close to rank with confidence.", "The gap depends on the order: in r²SCAN+U and on the same k-points, another state, with opposed spins and no net moment, has a gap that is 0.05 eV wider.", "The electrons with a U may settle in several states, and this is the lowest that a search found in this cell."]}, "run_times": {"this_property": ["r²SCAN+U single point with electric field gradients (8 atoms, 8×8×8 k-mesh, spin-polarised): 9 s on 16 vCPUs (AMD EPYC)."]}}